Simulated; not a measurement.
{"formula": "NaCu2CoF6", "space_group": "P1", "property": "Bader charges", "method": {"name": "r²SCAN+U (U = 2.3 eV on Co), with Bader's analysis of the density", "program": "our DFT code", "known_error": "In our tests on over 100 crystals, our DFT code's and VASP's mean charges of an element differed by 0.01 e in the median, and by about 0.3 e at most, in perchlorates, where our DFT code's match a calculation with all the electrons."}, "notes": ["Sites are numbered by element in the order of the structure's list, and are given only where an element's atoms differ by 0.05 e or more.", "A Bader charge is not an oxidation state: in a salt it's usually smaller, and in an alloy it also counts how the atoms share the space.", "Our own script averages the atoms' charges, and gives any maximum of the density on a bond between two like atoms of a non-metal or metalloid to those atoms.", "Electrons between the atoms, as in an electride, count as an atom's unless the density has a maximum there.", "The remaining notes are on the crystal's structure and ground state.", "r²SCAN+U can choose the wrong magnetic order, or give one to a crystal that really has none."], "caution": "The crystal's structure or ground state is in some doubt; see the notes after the results.", "structure": {"cell": {"a": 5.343, "b": 5.332, "c": 5.642, "alpha": 64.6, "beta": 62.66, "gamma": 61.61}, "sites": [["Na", "1a", 0, 0, 0], ["Cu", "1a", 0.2894, 0.2967, 0.1285], ["Cu", "1a", 0.8056, 0.7971, 0.6107], ["Co", "1a", 0.4896, 0.4942, 0.5284], ["F", "1a", 0.1067, 0.4096, 0.8372], ["F", "1a", 0.1914, 0.8713, 0.3595], ["F", "1a", 0.4348, 0.7095, 0.7874], ["F", "1a", 0.558, 0.2396, 0.311], ["F", "1a", 0.6723, 0.0989, 0.8077], ["F", "1a", 0.8884, 0.5696, 0.3418]], "relaxed_in": "r²SCAN+U (U = 2.3 eV on Co)", "starting_structure": "a calculated one from the Alexandria database"}, "values": {"mean_charges_e": {"Na": 0.9, "Cu": 1.12, "Co": 1.54, "F": -0.78}, "charges_of_unlike_sites_e": {"Cu1": 1.09, "Cu2": 1.16}, "mean_basin_volumes_Å3": {"Na": 8.0, "Cu": 10.8, "Co": 9.5, "F": 13.7}}, "ground_state": {"method": "r²SCAN+U", "program": "our DFT code", "energy_above_hull_meV_per_atom": 85, "magnetic_order": "ferromagnetic", "kind_of_order_is_decided_in_this_method": false}, "notes_on_the_results": {"notes": ["The remaining notes are on the crystal's structure and ground state.", "The magnetic order is undecided, since the lowest states are too close to rank with confidence.", "The crystal comes out as a metal with its U, which suits insulators: a U favours moments, and an order of charges or orbitals that would open a gap can be missed."]}, "run_times": {"this_property": ["Our DFT code, r²SCAN+U single point with Bader charges (10 atoms, 900 k-points, spin-polarised): 4.0 min on 16 vCPUs (Intel Xeon)."]}}